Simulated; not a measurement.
{"formula": "ThAu", "space_group": "Cmcm", "property": "Raman spectrum", "method": {"name": "harmonic modes at Γ, from force constants by displacements in r²SCAN", "program": "The DFT code, with our own scripts for the modes and their symmetries", "known_error": "In our tests on 8 metals, half of 23 measured Raman lines were met within 2.1%, but three were 13 to 15% off."}, "notes": ["The lines' areas aren't calculated.", "Scattering by magnons is left out.", "The k-points can move a metal's low modes far: in our tests a denser mesh raised one by half in one metal, and made a large imaginary one real in another.", "Wavevectors q are in the reciprocal axes of the conventional cell.", "The vibrations are calculated without spin–orbit coupling, which can shift them with such heavy atoms."], "caution": "Some of these results are doubtful; see the notes after them.", "structure": {"cell": {"a": 3.891, "b": 11.809, "c": 4.588}, "sites": [["Th", "4c", 0, 0.1445, 0.25], ["Au", "4c", 0, 0.4209, 0.25]], "relaxed_in": "r²SCAN", "starting_structure": "a calculated one from the Materials Project"}, "values": {"lines_allowed_by_symmetry": 6, "strongest_line_cm-1": null, "strongest_line_percent_of_area": null, "strongest_line_efficiency_1e-9_per_cm_per_sr": null, "total_efficiency_1e-9_per_cm_per_sr": null, "lines": [{"frequency_cm-1": 55, "symmetry": "B1g", "kinetic_energy_and_motion": "Au 80%, Th 20%"}, {"frequency_cm-1": 65, "symmetry": "B3g", "kinetic_energy_and_motion": "Th 71%, Au 29%"}, {"frequency_cm-1": 79, "symmetry": "Ag", "kinetic_energy_and_motion": "Au 56%, Th 44%"}, {"frequency_cm-1": 86, "symmetry": "B1g", "kinetic_energy_and_motion": "Th 80%, Au 20%"}, {"frequency_cm-1": 101, "symmetry": "Ag", "kinetic_energy_and_motion": "Th 56%, Au 44%"}, {"frequency_cm-1": 119, "symmetry": "B3g", "kinetic_energy_and_motion": "Au 71%, Th 29%"}], "optical_modes_by_where_symmetry_allows_them": {"Raman": "2Ag + 2B1g + 2B3g", "infrared": "B1u + B2u + B3u"}}, "ground_state": {"method": "r²SCAN", "program": "dft", "energy_above_hull_meV_per_atom": 0, "magnetic_order": "ferromagnetic", "kind_of_order_is_decided_in_this_method": false}, "notes_on_the_results": {"notes": ["In r²SCAN the crystal has no gap, so any laser would be in resonance.", "Its harmonic spectrum, by frozen waves, leaves it unsettled whether any mode is imaginary. The lowest came out at 9i cm⁻¹ at q = (1/2, 1/2, 1/2).", "The remaining notes are on the crystal's structure and ground state.", "The magnetic order is undecided, since the lowest states are too close to rank with confidence. DFT often gives a metal weak moments that the real one lacks, so this one's may not be real."]}, "run_times": {"this_property": ["r²SCAN finite-difference Γ-point phonons with their ground state (4 atoms, 1,920 k-points, spin-polarised): 7.8 min on 16 vCPUs (Intel Xeon)."]}}